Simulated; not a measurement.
{"formula": "K2AgTaS4", "space_group": "Fddd", "property": "spin–orbit splittings at the band edges", "method": {"name": "r²SCAN with spin–orbit coupling", "program": "dft", "known_error": "In our tests on 11 semiconductors with no atom heavier than tellurium, r²SCAN's split-off energies were typically 5% under the measured ones (in Carrier and Wei, arXiv:cond-mat/0403409), while its gaps are usually too narrow, and its spin splittings have had only one test against measurement (Sakano et al., arXiv:1205.3005)."}, "notes": ["The bands, and so the gap, were made self-consistent with spin–orbit coupling, with no atom moved.", "The crystal has an inversion, which with time reversal keeps every level twofold, so no band's spins are split.", "Coordinates of k are in the reciprocal axes of the conventional cell.", "The remaining notes are on the crystal's structure and ground state.", "r²SCAN+rVV10 puts Cu's and Ag's filled d levels too high, so such a compound's gap is typically 0.6 to 1.1 eV too narrow, and can close."], "values": {"r²SCAN_gap_without_the_coupling_eV": 2.75, "r²SCAN_gap_with_the_coupling_eV": 2.73, "valence_top_at": "near k = (0.48, 0.01, 0.01)", "conduction_bottom_at": "near k = (0.48, 0.01, 0.01)", "valence_spin_splitting_meV": 0, "valence_spin_splitting_coefficient_α_eV_Å": 0, "conduction_spin_splitting_meV": 0, "conduction_spin_splitting_coefficient_α_eV_Å": 0}, "structure": {"origin_choice": 2, "cell": {"a": 5.907, "b": 13.071, "c": 22.381}, "sites": [["K", "16g", 0.125, 0.125, 0.4434], ["Ag", "8a", 0.125, 0.125, 0.125], ["Ta", "8b", 0.125, 0.125, 0.625], ["S", "32h", 0.0889, 0.2704, 0.9343]], "relaxed_in": "r²SCAN+rVV10", "starting_structure": "a measured one from the Crystallography Open Database"}, "ground_state": {"method": "r²SCAN+rVV10", "program": "dft", "energy_above_hull_meV_per_atom": 0, "magnetic_order": "none"}, "notes_on_the_results": {"notes": ["Without the coupling, neither edge is a threefold level that lies clear of the other bands, so no split-off energy is given."]}, "run_times": {"this_property": ["r²SCAN single point, 2 runs (16 atoms): 13 s (20 k-points) and 31 s (120 k-points) on 4 vCPUs (AMD EPYC).", "r²SCAN single point with band energies, 2 runs (16 atoms, 20 k-points): 11 s (bands at 40 k-points) and 13 s (bands at 42 k-points) on 16 vCPUs (AMD EPYC).", "r²SCAN single point with band energies (16 atoms, 20 k-points, bands at 25 k-points): 18 s on 4 vCPUs (AMD EPYC).", "r²SCAN+SOC single point with band energies (16 atoms, 20 k-points, with a search for the band edges over many further k-points): 25 s on 16 vCPUs (AMD EPYC).", "Together these used 17 vCPU-minutes."]}}